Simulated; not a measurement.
{"formula": "BaRuV2O8", "space_group": "C2/m", "property": "refractive index and optical absorption", "method": {"name": "r²SCAN by independent particles, moved to HSE06's gap, without excitons, local fields, phonons or spin–orbit coupling", "program": "dft", "known_error": "We have no test on magnets, and in our tests on 54 other crystals with direct gaps over 1.2 eV, it missed the refractive index measured below the gap by 3% on average."}, "notes": ["The onsets share the error of HSE06's gap. In our one test on a magnet of a 4d or 5d metal HSE06's gap was about 2 eV wider than the measured one, and in 44 magnetic insulators of 3d metals it missed by 0.7 eV on average.", "Coordinates of k are in the reciprocal axes of the conventional cell.", "The remaining notes are on the crystal's structure and ground state.", "r²SCAN can choose the wrong magnetic order, or give one to a crystal that really has none."], "caution": "Some of these results are doubtful; see the notes after them.", "values": {"refractive_index_at_long_wavelengths": 2.35, "electronic_permittivity": 5.58, "refractive_index_at_589_nm": 2.15, "refractive_index_at_589_nm_by_polarisation": {"at 22° from b": 1.83, "at 32° from c": 2.23, "at 41° from a": 2.33}, "birefringence_at_long_wavelengths": 0.54, "birefringence_at_589_nm": 0.499, "abbe_number": null, "onset_of_direct_absorption_at_1_per_μm_eV": 1.69, "onset_above_band_gap_eV": 0.17, "onset_of_direct_absorption_at_10_per_μm_eV": 1.7, "direct_absorption_at_589_nm_per_μm": 16, "efficiency_of_an_ideal_solar_cell_0.5_μm_thick_by_direct_absorption_percent": 20.7}, "structure": {"cell": {"a": 8.65, "b": 5.595, "c": 7.59, "beta": 93.69}, "sites": [["Ba", "2a", 0, 0, 0], ["Ru", "2c", 0, 0, 0.5], ["V", "4i", 0.3714, 0, 0.7048], ["O", "4i", 0.2252, 0, 0.5477], ["O", "4i", 0.3115, 0, 0.9077], ["O", "8j", -0.0152, 0.241, 0.6854]], "relaxed_in": "r²SCAN", "starting_structure": "a calculated one from the Open Quantum Materials Database"}, "ground_state": {"method": "r²SCAN", "program": "dft", "energy_above_hull_meV_per_atom": 26, "magnetic_order": "ferromagnetic", "kind_of_order_is_decided_in_this_method": false}, "notes_on_the_results": {"notes": ["Every transition is moved up by 1.45 eV, which makes the least direct gap 1.69 eV, as in HSE06. The band gap in HSE06 is 1.52 eV, and without phonons nothing is absorbed between the two.", "The transition across r²SCAN's least direct gap, at a point near k = (0.37, 0.23, −0.14), is weak: its Kane energy 2|p|²/m is 0.18 eV, as a mean over polarisations. No transition at that point up to 3.0 eV higher has a mean Kane energy of 1 eV. But absorption is strong just above that gap, so the transition across the least direct gap doesn't describe the edge.", "Some polarisation reaches 1 per μm at 1.69 eV, but from 2.61 to 3.22 eV none does, and only at 3.69 eV do they all. The first polarisation lies at 10° from b and the last at 23° from c, 76° apart. In between, the strongest absorption falls back to 0.00 per μm, at 2.79 eV.", "Up to 9 eV, the mean ε₂, smoothed by 0.1 eV, has peaks of 6.2 at 1.8 eV, 4.2 at 4.5 eV and 5.9 at 6.4 eV.", "Light of 589 nm lies above the direct gap, so the index there is the real part of a complex one, which we haven't tested and which can change fast with the wavelength. The mean index doesn't rise from 656 nm to 486, where it is 2.49 and 1.71, so it has no Abbe number.", "The mean indices, the absorption, its onsets and the efficiency are from n and k averaged over the three principal polarisations, whose permittivities are the eigenvalues of the complex tensor. The electronic permittivity is the mean of those eigenvalues in the static limit, and so needn't be the mean index squared. At 589 nm the three polarisations have indices of 1.96, 2.24 and 2.27, and coefficients 4πk/λ of 8.0, 0.46 and 40 per μm. The principal polarisations aren't all linear here, so their indices differ from those of linear ones, which give the birefringence. The onsets that are given for single polarisations are for linear ones, which needn't be these. Where the polarisations differ much, a real film or powder can be far from their mean, depending on its grains' size and orientation.", "Sunlight (AM1.5G) offers 28.4 mA/cm² above the band gap of 1.52 eV, of which a film 500 nm thick on a mirror, with no reflection at its front, absorbs 18.6 by direct transitions. With only the radiative loss of a perfect absorber with that gap, a film's efficiency would be 20.7%. That is as uncertain as the absorption near the edge.", "The shift exceeds the gap that it corrects, so the strength of the absorption near the edge is uncertain. Where that absorption is strong, the index is uncertain too, even at long wavelengths. In a magnet one shift for all transitions is crude, and those within an ion's own shell, which colour many such crystals, are missing. Its magnetic order, with its orbitals, has less symmetry than the given structure, and so adds to any difference between polarisations. Domains, or warmth, would average that part out.", "HSE06 can hold up moments and open a false gap in a compound of a 4d or 5d metal that is really a metal, as many ruthenates and molybdates are.", "The remaining notes are on the crystal's structure and ground state.", "A distortion to a lower symmetry strains the crystal by up to 0.6% and shifts atoms by up to 0.04 Å, which is averaged out in the structure that is given.", "Without a U, the gap in r²SCAN of a compound with moments on an open d shell can be several times too narrow.", "The ground state leaves out spin–orbit coupling, which is strong on Ru, and can change or remove the moments, and with them the order and any gap."]}, "run_times": {"this_property": ["HSE06 single point with band energies (12 atoms, 48 k-points, bands at 8 k-points, spin-polarised): 2.2 min on 16 vCPUs (Intel Xeon).", "PBEsol+U single point (12 atoms, 18 k-points, spin-polarised): 7 s on 4 vCPUs (Intel Xeon).", "PBEsol+U single point (12 atoms, 18 k-points, spin-polarised): 6 s on 16 vCPUs (Intel Xeon).", "PBEsol+U search for the lowest filling of the orbitals (12 atoms, 18 k-points, spin-polarised, light settings): 2.7 min on 4 vCPUs (Intel Xeon).", "HSE06 single point with band energies (12 atoms, 48 k-points, bands at 8 k-points, spin-polarised): 4.2 min on 16 vCPUs (Intel Xeon).", "r²SCAN single point with independent-particle optics, 2 runs (12 atoms, 224 k-points, spin-polarised): 6.1 min (1 k-point for the optics, 35 empty bands) and 57 min (59 empty bands, k·p interpolation between the k-points) on 4 vCPUs (Intel Xeon).", "Together these used 6.1 vCPU-hours."]}}